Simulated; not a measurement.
{"material": "amorphous SiO₂/largely crystalline HfO₂ with an oxide layer of 75% Sn and 25% Li", "family": "dipole layers between amorphous silica and largely crystalline hafnia", "design": {"dopant": "Sn", "codopant": "Li", "share": 25}, "added_cations_1e14_per_cm2": {"Li": 1.81, "Sn": 5.44}, "method": "Learned potentials made this structure. NEP89 quenched the two films, and PET-MAD relaxed them, and then, with every mass set to 25 u, melted the middle of the stack at 5000 K, held it at 3200 K for 4.5 ps, cooled it to 1400 K in 9 ps and then to 100 K, and relaxed it. r²SCAN at 500 eV (PAW, Γ point, dipole correction) then relaxed it for up to 12 steps, towards 0.12 eV/Å. Atoms tagged 0 stayed where the potentials put them, and those tagged 2 moved as one body. The undoped stacks' and crystalline oxides' values were calculated beforehand in the DFT code, with the same PAW files. A threshold shift is the vacuum step of a blank, which is the same stack with a layer of HfO₂, less this stack's.", "check_against_measurements": "This method missed its check: for six elements, differences between mean shifts were 0.32 V off, where 0.25 was allowed and predicting no change gives 0.44. That supports a large change's direction, and not its size. The other quantities are unchecked. No measured shift was compared for Li. No measured shift was compared for Sn.", "limits": "There is no silicon channel, gate metal or fixed charge, and the layer was put at the interface by hand. The potentials have no explicit long-range electrostatics. PET-MAD's energies favour large dipoles more than r²SCAN's do, so it probably exaggerates differences between layers. The slab's free faces can set its gap. The melt's height is fixed by an assumed volume for each oxide, which the added thickness mostly repeats.", "note": "This is one small glass. Its step scatters from glass to glass by 0.6 to 1.2 V, depending on the layer, so only the mean of many is a prediction. A state's shares are as the DFT code divides it among the atoms, and another division would give other shares.", "zero_of_the_shifts": "The blank only adds HfO₂ to HfO₂, which should shift nothing, yet its vacuum step lies 0.26 ± 0.05 V from that of the stack with no layer, for an unknown cause. So the zero of these shifts is unsure by about that much, and those from the blank were mostly more negative than the measured ones.", "threshold_shift_of_all_cells_V": {"mean": -0.307, "standard_error": 0.076, "cells": 122, "mean_from_the_stack_with_no_layer": -0.059}, "r2SCAN": {"vacuum_step_hafnia_less_silica_eV": -2.016, "slab_gap_eV": 1.907, "highest_filled_state_shares": {"Si": 0.07, "O": 0.93, "Hf": 0.0, "Sn": 0.0, "Li": 0.0}, "lowest_empty_state_shares": {"Si": 0.03, "O": 0.6, "Hf": 0.03, "Sn": 0.33, "Li": 0.01}, "threshold_shift_V": 0.15, "largest_force_left_eV_per_angstrom": 0.094, "dopants": {"Li": {"effective_coordination_number": 3.85, "oxygen_bond_angstrom": 2.048, "share_of_its_oxygens_on_Si": 0.5, "share_of_its_oxygens_on_Hf": 0.38}, "Sn": {"effective_coordination_number": 4.67, "oxygen_bond_angstrom": 2.01, "share_of_its_oxygens_on_Si": 0.43, "share_of_its_oxygens_on_Hf": 0.48}}, "Si_O_Si_bridges": 40, "oxygens_on_one_Si": 15, "O_O_bonds": 0}, "structure_from_the_learned_potentials": {"cell_angstrom": [10.5, 10.5, 29.0], "elements": "Si O O O O Si O Si O O O O O O O O Si O O O O Si Si O Si Si Si Si O O O O O O O O O Si O O O Si Si O O O Si O Si Si Si Si O O Si O O O O O O O Si Si O O Si Si O Si O O O O O O O Hf O O O O O O Hf Hf Hf Hf Hf Hf Hf O O Hf Hf Hf Hf Hf Hf Hf Hf Hf Hf O O O O O Hf O O O Hf O O Hf O O O O O O O O O O O O O Hf O O Hf O O O O O Hf O O O O O Sn O O O O Li O Sn Li O O O Sn O O O O O Sn Sn Sn", "tags": "000001100110010111111111100010001000000110111110011101001001010011111110221112121112121112222121111112212212211121221112221222122211222211122112111111111111111111111", "positions_angstrom": [[9.438, 1.567, 7.399], [3.667, 6.087, 7.559], [10.252, 8.343, 5.779], [7.912, 2.169, 7.552], [0.241, 3.894, 8.68], [1.663, 10.159, 14.035], [2.151, 6.911, 15.881], [0.986, 3.529, 7.307], [6.335, 0.138, 7.314], [7.17, 7.139, 9.222], [4.828, 0.546, 11.497], [3.45, 8.221, 9.082], [4.907, 9.695, 5.422], [0.984, 1.997, 11.024], [9.073, 8.654, 8.278], [2.006, 4.094, 11.775], [2.024, 5.732, 11.692], [7.509, 4.3, 12.904], [1.096, 6.055, 10.385], [3.822, 8.757, 17.955], [3.393, 6.478, 11.4], [6.75, 5.574, 8.959], [6.727, 3.954, 11.583], [8.581, 9.379, 13.091], [10.416, 5.138, 9.692], [6.342, 1.71, 7.669], [2.511, 9.424, 8.492], [1.383, 8.343, 5.982], [2.378, 0.297, 12.706], [2.467, 2.821, 7.429], [5.47, 8.047, 7.362], [5.261, 2.635, 6.853], [7.253, 4.642, 10.197], [9.355, 0.16, 6.619], [1.267, 4.969, 6.633], [10.402, 2.577, 6.543], [9.43, 6.233, 9.019], [3.481, 10.419, 5.834], [10.253, 1.352, 8.793], [1.749, 10.324, 9.618], [5.121, 6.206, 9.598], [2.72, 5.62, 6.312], [10.157, 0.293, 16.114], [9.924, 4.26, 10.99], [5.903, 1.609, 9.256], [6.886, 6.071, 17.76], [0.525, 3.355, 11.805], [7.583, 8.795, 6.034], [6.082, 9.27, 6.498], [6.194, 1.047, 10.758], [4.938, 6.177, 11.29], [8.671, 7.599, 9.384], [2.229, 6.995, 5.548], [7.339, 10.38, 10.88], [9.071, 9.065, 6.69], [2.196, 9.582, 5.263], [9.964, 10.49, 11.071], [1.453, 8.596, 7.588], [3.56, 4.339, 5.646], [6.563, 5.057, 7.542], [3.37, 10.364, 7.474], [8.908, 8.18, 10.848], [4.518, 7.212, 8.371], [3.714, 2.834, 6.332], [5.805, 7.31, 12.012], [1.676, 6.251, 13.169], [8.659, 9.648, 11.51], [1.588, 5.902, 14.767], [10.415, 3.371, 13.292], [0.477, 0.739, 10.094], [5.229, 4.644, 11.707], [3.457, 1.497, 5.403], [0.29, 9.779, 21.71], [3.795, 2.005, 21.918], [4.158, 2.178, 13.71], [9.245, 0.537, 19.545], [4.125, 1.065, 18.8], [7.294, 0.533, 23.299], [5.649, 6.073, 19.984], [7.289, 9.779, 21.712], [8.44, 4.221, 15.595], [7.657, 8.288, 15.355], [5.502, 3.46, 19.911], [5.541, 6.94, 23.73], [7.322, 4.845, 19.555], [3.793, 0.531, 23.297], [8.942, 2.094, 18.327], [7.493, 9.884, 19.62], [2.256, 7.346, 17.807], [2.042, 8.37, 22.194], [9.042, 3.123, 22.214], [9.04, 4.497, 23.684], [2.043, 1.683, 23.734], [9.633, 8.133, 14.38], [5.542, 8.37, 22.194], [0.29, 9.627, 19.503], [2.023, 2.13, 18.351], [5.498, 2.308, 18.0], [5.554, 7.423, 18.473], [3.791, 4.785, 19.565], [3.6, 9.884, 19.661], [7.291, 5.789, 23.309], [3.791, 5.79, 23.308], [5.537, 8.867, 20.045], [9.041, 6.939, 23.73], [5.54, 9.744, 23.661], [9.853, 9.234, 15.999], [2.04, 4.497, 23.683], [5.543, 3.122, 22.215], [1.777, 5.822, 19.106], [8.41, 6.689, 13.49], [1.827, 0.523, 19.582], [0.291, 5.789, 23.307], [2.221, 4.435, 15.011], [3.79, 4.53, 21.729], [0.293, 0.533, 23.298], [7.014, 1.166, 18.79], [6.724, 2.353, 11.542], [9.08, 5.77, 19.492], [0.291, 4.531, 21.728], [5.541, 4.498, 23.683], [7.292, 4.532, 21.728], [2.101, 8.522, 20.106], [0.292, 2.008, 21.919], [9.045, 9.742, 23.662], [2.041, 6.939, 23.728], [5.329, 3.511, 16.182], [3.792, 7.253, 21.913], [0.291, 7.253, 21.911], [9.042, 8.368, 22.195], [8.921, 3.263, 20.056], [2.083, 3.406, 20.103], [2.044, 3.122, 22.214], [9.043, 1.682, 23.736], [7.291, 7.252, 21.912], [7.294, 2.007, 21.92], [0.684, 8.481, 17.991], [7.336, 3.516, 17.918], [0.197, 4.692, 19.644], [5.545, 1.682, 23.737], [2.043, 9.744, 23.663], [3.06, 9.896, 14.892], [9.018, 8.613, 20.079], [3.787, 9.778, 21.71], [6.986, 10.036, 16.057], [0.235, 3.277, 18.186], [5.821, 9.544, 14.155], [6.889, 9.023, 17.858], [0.254, 0.853, 17.525], [3.751, 10.499, 16.547], [4.032, 6.198, 18.052], [9.123, 4.8, 13.866], [2.983, 1.839, 11.693], [3.622, 3.494, 18.073], [5.718, 6.161, 14.942], [0.62, 0.669, 14.848], [6.56, 7.561, 13.822], [2.719, 1.728, 16.49], [8.581, 0.906, 16.297], [0.842, 8.821, 13.688], [10.44, 6.077, 14.889], [5.555, 0.818, 16.438], [6.729, 4.931, 16.138], [4.321, 0.201, 13.445], [3.56, 3.065, 15.346]]}, "structure_after_r2SCAN": {"cell_angstrom": [10.5, 10.5, 29.0], "elements": "Si O O O O Si O Si O O O O O O O O Si O O O O Si Si O Si Si Si Si O O O O O O O O O Si O O O Si Si O O O Si O Si Si Si Si O O Si O O O O O O O Si Si O O Si Si O Si O O O O O O O Hf O O O O O O Hf Hf Hf Hf Hf Hf Hf O O Hf Hf Hf Hf Hf Hf Hf Hf Hf Hf O O O O O Hf O O O Hf O O Hf O O O O O O O O O O O O O Hf O O Hf O O O O O Hf O O O O O Sn O O O O Li O Sn Li O O O Sn O O O O O Sn Sn Sn", "tags": "000001100110010111111111100010001000000110111110011101001001010011111110221112121112121112222121111112212212211121221112221222122211222211122112111111111111111111111", "positions_angstrom": [[9.438, 1.567, 7.399], [3.667, 6.087, 7.559], [10.252, 8.343, 5.779], [7.912, 2.169, 7.552], [0.241, 3.894, 8.68], [1.553, 10.279, 13.804], [2.102, 7.054, 15.737], [0.986, 3.529, 7.307], [6.335, 0.138, 7.314], [7.172, 7.14, 9.291], [4.882, 0.482, 11.449], [3.45, 8.221, 9.082], [4.907, 9.695, 5.422], [0.949, 2.078, 10.985], [9.073, 8.654, 8.278], [2.005, 4.129, 11.794], [2.005, 5.77, 11.655], [7.493, 4.303, 12.913], [1.19, 6.047, 10.273], [3.639, 8.842, 17.805], [3.401, 6.508, 11.527], [6.717, 5.588, 8.994], [6.705, 3.958, 11.592], [8.466, 9.367, 13.029], [10.447, 5.163, 9.655], [6.342, 1.71, 7.669], [2.511, 9.424, 8.492], [1.383, 8.343, 5.982], [2.339, 0.408, 12.519], [2.467, 2.821, 7.429], [5.47, 8.047, 7.362], [5.261, 2.635, 6.853], [7.235, 4.631, 10.205], [9.355, 0.16, 6.619], [1.267, 4.969, 6.633], [10.402, 2.577, 6.543], [9.43, 6.233, 9.019], [3.481, 10.419, 5.834], [10.253, 1.352, 8.793], [1.742, 10.332, 9.608], [5.093, 6.218, 9.625], [2.72, 5.62, 6.312], [10.04, 0.489, 15.815], [9.942, 4.366, 10.997], [5.901, 1.638, 9.248], [6.736, 6.131, 17.647], [0.503, 3.409, 11.795], [7.583, 8.795, 6.034], [6.082, 9.27, 6.498], [6.217, 1.053, 10.727], [4.938, 6.206, 11.312], [8.68, 7.599, 9.381], [2.229, 6.995, 5.548], [7.397, 10.422, 10.778], [9.071, 9.065, 6.69], [2.196, 9.582, 5.263], [9.995, 10.537, 11.116], [1.453, 8.596, 7.588], [3.56, 4.339, 5.646], [6.497, 5.109, 7.571], [3.37, 10.364, 7.474], [8.976, 8.212, 10.82], [4.518, 7.212, 8.371], [3.714, 2.834, 6.332], [5.834, 7.355, 11.96], [1.458, 6.304, 13.067], [8.676, 9.676, 11.461], [1.523, 5.994, 14.682], [10.39, 3.415, 13.279], [0.494, 0.768, 10.099], [5.219, 4.669, 11.729], [3.457, 1.497, 5.403], [0.117, 9.822, 21.558], [3.621, 2.048, 21.766], [4.083, 2.234, 13.584], [9.142, 0.498, 19.154], [3.961, 1.164, 18.713], [7.12, 0.576, 23.147], [5.476, 6.133, 19.855], [7.116, 9.822, 21.56], [8.422, 4.273, 15.564], [7.689, 8.38, 15.297], [5.344, 3.512, 19.759], [5.368, 6.983, 23.578], [7.145, 4.894, 19.428], [3.619, 0.574, 23.146], [8.83, 2.193, 18.111], [7.323, 9.961, 19.452], [2.108, 7.414, 17.694], [1.868, 8.413, 22.043], [8.869, 3.166, 22.062], [8.866, 4.54, 23.532], [1.869, 1.726, 23.582], [9.656, 8.182, 14.329], [5.368, 8.413, 22.042], [0.1, 9.546, 19.382], [1.84, 2.2, 18.146], [5.35, 2.355, 17.861], [5.393, 7.47, 18.335], [3.609, 4.833, 19.41], [3.425, 9.958, 19.499], [7.117, 5.832, 23.157], [3.618, 5.833, 23.157], [5.366, 8.925, 19.893], [8.867, 6.982, 23.578], [5.367, 9.787, 23.51], [9.946, 9.401, 15.838], [1.866, 4.54, 23.531], [5.369, 3.165, 22.063], [1.643, 5.874, 19.0], [8.448, 6.73, 13.399], [1.604, 0.498, 19.24], [0.118, 5.832, 23.156], [2.213, 4.556, 14.891], [3.616, 4.573, 21.578], [0.119, 0.576, 23.146], [6.881, 1.256, 18.668], [6.694, 2.357, 11.554], [8.898, 5.82, 19.414], [0.117, 4.574, 21.576], [5.368, 4.541, 23.531], [7.118, 4.574, 21.576], [1.951, 8.552, 19.949], [0.118, 2.051, 21.767], [8.871, 9.785, 23.511], [1.867, 6.982, 23.576], [5.245, 3.588, 16.036], [3.618, 7.296, 21.761], [0.117, 7.296, 21.759], [8.868, 8.412, 22.043], [8.784, 3.275, 19.896], [1.92, 3.428, 19.941], [1.87, 3.165, 22.063], [8.869, 1.725, 23.584], [7.118, 7.296, 21.76], [7.12, 2.05, 21.768], [0.42, 8.373, 17.887], [7.188, 3.588, 17.764], [0.033, 4.774, 19.51], [5.371, 1.725, 23.585], [1.869, 9.787, 23.511], [2.914, 9.99, 14.721], [8.809, 8.652, 19.952], [3.613, 9.821, 21.558], [6.859, 10.101, 15.906], [0.082, 3.43, 18.032], [5.73, 9.584, 14.114], [6.71, 9.097, 17.708], [0.1, 1.206, 17.149], [3.606, 10.537, 16.392], [3.869, 6.264, 17.919], [9.115, 4.852, 13.836], [2.96, 2.166, 11.814], [3.469, 3.577, 17.891], [5.769, 6.256, 14.828], [0.482, 0.83, 14.52], [6.638, 7.665, 13.726], [2.628, 1.789, 16.321], [8.421, 0.97, 16.015], [0.747, 8.928, 13.462], [10.394, 6.133, 14.913], [5.419, 0.872, 16.329], [6.681, 4.975, 16.028], [4.24, 0.238, 13.328], [3.492, 3.138, 15.219]]}, "run_times": ["melt and quench of 2 cells with the learned potential PET-MAD, 64 runs (165 atoms): 2,043 to 7,352 s each on 4 vCPUs (AMD EPYC, Intel Xeon).", "r²SCAN relaxation, 126 runs (165 atoms): 115 to 735 s each on 16 vCPUs (AMD EPYC, Intel Xeon).", "HSE06 single point, 3 runs (165 atoms): 440 to 572 s each on 16 vCPUs (AMD EPYC)."]}